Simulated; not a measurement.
{"formula": "ScCu2As2", "space_group": "P-3m1", "property": "electric field gradients and quadrupole couplings", "method": {"name": "r²SCAN", "program": "dft", "known_error": "In our tests on 74 crystals, 83 quadrupole couplings of various elements lay typically 10% from the measured ones, and within 25% four times in five, though small ones can be far off."}, "notes": ["The gradients are for atoms at rest. Vzz is the tensor's principal value of largest size. A coupling is the size of eQVzz/h, for the isotope's tabulated quadrupole moment Q (Stone, IAEA, INDC(NDS)-0833, 2021)."], "caution": "Some of these results are doubtful; see the notes after them.", "structure": {"cell": {"a": 3.95, "c": 6.331}, "sites": [["Sc", "1a", 0, 0, 0], ["Cu", "2d", "1/3", "2/3", 0.365], ["As", "2d", "1/3", "2/3", 0.7533]], "relaxed_in": "r²SCAN", "starting_structure": "a calculated one from the Alexandria database"}, "values": {"sites": {"Sc": {"Vzz_1e21_V_per_m2": 0.24, "asymmetry": 0.0, "isotope": "45Sc", "quadrupole_coupling_size_MHz": 1.29, "highest_NQR_line_MHz": 0.277}, "Cu": {"Vzz_1e21_V_per_m2": 0.67, "asymmetry": 0.0, "Vzz_axis": "along c (towards a neighbouring As)", "isotope": "63Cu", "quadrupole_coupling_size_MHz": 3.55, "highest_NQR_line_MHz": 1.78}, "As": {"Vzz_1e21_V_per_m2": 2.25, "asymmetry": 0.0, "isotope": "75As", "quadrupole_coupling_size_MHz": 16.9, "highest_NQR_line_MHz": 8.45}}}, "ground_state": {"method": "r²SCAN", "program": "dft", "energy_above_hull_meV_per_atom": 10, "magnetic_order": "none"}, "notes_on_the_results": {"notes": ["At Cu, a coarser mesh of k-points changes the gradient by 6%.", "By Löwdin's projections, Cu's d orbitals hold 9.72 electrons, and dxy + dx²−y² − (dxz + dyz)/2 − dz² is +0.01, with z along the axis of Vzz. These counts move charge from anions to cations, so they compare only between sites with like neighbours, and to about 0.03 electron. A positive imbalance makes Vzz more positive, but uneven p orbitals, which aren't counted, often outweigh it.", "At Sc and As, a coarser mesh of k-points may change the gradient by up to a quarter, or by 0.04 × 10²¹ V/m² where it is small."]}, "run_times": {"this_property": ["r²SCAN single point with electric field gradients (5 atoms, 5,616 k-points): 12 s on 16 vCPUs (AMD EPYC).", "r²SCAN single point with electric field gradients (5 atoms, 2,560 k-points): 16 s on 4 vCPUs (AMD EPYC).", "r²SCAN single point (5 atoms, 1,352 k-points): 13 s on 4 vCPUs (AMD EPYC).", "Together these used 5.1 vCPU-minutes."]}}